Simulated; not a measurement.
{"material": "amorphous SiO₂/largely crystalline HfO₂ with an oxide layer of 50% Ga and 50% In, at 10.9×10¹⁴ cations/cm²", "family": "thinner and thicker dipole layers between amorphous silica and largely crystalline hafnia", "design": {"dopant": "In", "codopant": "Ga", "share": 50, "cations": 12}, "added_cations_1e14_per_cm2": {"Ga": 5.44, "In": 5.44}, "method": "Learned potentials made this structure. NEP89 quenched the two films, and PET-MAD relaxed them, and then, with every mass set to 25 u, melted the middle of the stack at 5000 K, held it at 3200 K for 4.5 ps, cooled it to 1400 K in 9 ps and then to 100 K, and relaxed it. r²SCAN at 500 eV (PAW, Γ point, dipole correction) then relaxed it for up to 12 steps, towards 0.12 eV/Å. Atoms tagged 0 stayed where the potentials put them, and those tagged 2 moved as one body. The undoped stacks' and crystalline oxides' values were calculated beforehand in the DFT code, with the same PAW files. A threshold shift is the vacuum step of a blank, which is the same stack with a layer of HfO₂, less this stack's. The blank's layer has as many cations as this one. What HSE06 adds to the blank is taken from a blank with eight. No cell was tested for whether bonds still join the silica to the hafnia.", "check_against_measurements": "At this dose the method failed its check. With La, Al and Y, mean shifts from the blank were 0.37 V off, where predicting no shift gives 0.29, though the three came out in the measured order. From the stack with no layer, which wasn't the check's zero, they were 0.20 V off. The measured values were interpolated or scaled from other doses, and the other elements and quantities are unchecked at this one. No measured shift was compared for Ga. No measured shift was compared for In.", "limits": "There is no silicon channel, gate metal or fixed charge, and the layer was put at the interface by hand. The potentials have no explicit long-range electrostatics. PET-MAD's energies favour large dipoles more than r²SCAN's do, so it probably exaggerates differences between layers. The slab's free faces can set its gap. The melt's height is fixed by an assumed volume for each oxide, which the added thickness mostly repeats.", "note": "This is one small glass. Its step scatters from glass to glass by 0.6 to 1.2 V, depending on the layer, so only the mean of many is a prediction. A state's shares are as the DFT code divides it among the atoms, and another division would give other shares.", "zero_of_the_shifts": "The blank only adds HfO₂ to HfO₂, which should shift nothing, yet its vacuum step lies 0.41 ± 0.05 V from that of the stack with no layer, for an unknown cause. So the zero of these shifts is unsure by about that much, and those from the blank were mostly more negative than the measured ones. This layer's mean shift is negative from the blank and positive from the stack with no layer, so the calculation doesn't show which way it moves a threshold.", "threshold_shift_of_all_cells_V": {"mean": -0.045, "standard_error": 0.074, "cells": 126, "mean_from_the_stack_with_no_layer": 0.359}, "r2SCAN": {"vacuum_step_hafnia_less_silica_eV": -2.344, "slab_gap_eV": 2.646, "highest_filled_state_shares": {"O": 0.95, "Si": 0.01, "Hf": 0.0, "Ga": 0.02, "In": 0.02}, "lowest_empty_state_shares": {"O": 0.55, "Si": 0.01, "Hf": 0.06, "Ga": 0.06, "In": 0.31}, "threshold_shift_V": 1.092, "largest_force_left_eV_per_angstrom": 0.13, "dopants": {"Ga": {"effective_coordination_number": 4.37, "oxygen_bond_angstrom": 1.884, "share_of_its_oxygens_on_Si": 0.29, "share_of_its_oxygens_on_Hf": 0.33}, "In": {"effective_coordination_number": 4.67, "oxygen_bond_angstrom": 2.119, "share_of_its_oxygens_on_Si": 0.27, "share_of_its_oxygens_on_Hf": 0.5}}, "Si_O_Si_bridges": 43, "oxygens_on_one_Si": 10, "O_O_bonds": 0}, "structure_from_the_learned_potentials": {"cell_angstrom": [10.5, 10.5, 30.0], "elements": "O O O O Si O O Si Si Si O O Si O O O O Si Si O O O O O Si Si O Si O O O O O Si Si Si O Si Si Si Si O O O O O O Si O O O O O O O O O O Si Si Si O O Si O O Si O O O Si O O O Hf O O Hf O O O Hf O O Hf O Hf Hf O O O O Hf Hf Hf O O O Hf Hf O O O O O O O Hf Hf Hf Hf O O Hf Hf O O O O Hf O O Hf Hf O Hf O Hf O O O Hf O O O O O O Hf O O O O O O Ga O O O In In O O In In O Ga In O In O Ga O Ga Ga O O O Ga O O O O O", "tags": "010010111110011101101110100110101000000001110010011010100001000001101110212112121222212221121112211222222211111112221111121121121212121222221211111111111111111111111111111111", "positions_angstrom": [[6.782, 2.084, 7.5], [9.425, 8.435, 10.652], [2.41, 1.189, 8.297], [6.141, 0.869, 5.26], [2.66, 6.252, 15.886], [6.708, 7.78, 6.528], [6.956, 1.567, 14.662], [10.408, 0.813, 11.522], [10.161, 5.364, 9.804], [6.483, 8.518, 11.824], [2.786, 3.318, 12.735], [4.824, 8.987, 5.381], [7.979, 6.825, 6.946], [5.061, 4.704, 12.28], [4.753, 6.065, 10.0], [0.797, 6.346, 10.346], [10.348, 5.186, 8.182], [2.435, 0.354, 9.726], [8.351, 7.512, 9.848], [9.706, 1.882, 7.902], [1.351, 0.866, 10.801], [6.905, 8.088, 10.31], [8.671, 5.969, 10.202], [5.014, 4.557, 7.697], [5.234, 0.784, 11.1], [10.426, 5.354, 6.566], [1.465, 5.712, 6.114], [9.65, 3.601, 12.152], [2.152, 9.314, 9.31], [2.702, 5.34, 8.392], [10.125, 3.96, 10.635], [10.083, 3.88, 6.01], [8.078, 3.701, 12.428], [9.359, 0.531, 8.737], [7.016, 2.098, 5.887], [4.957, 0.007, 5.988], [5.346, 5.989, 5.438], [6.513, 0.741, 8.357], [1.21, 9.049, 8.02], [5.143, 7.518, 6.048], [9.977, 2.309, 6.356], [5.397, 7.401, 12.283], [10.061, 10.068, 12.513], [10.484, 4.476, 13.285], [9.336, 6.486, 6.071], [7.905, 10.429, 8.375], [3.844, 0.375, 10.445], [2.366, 6.455, 7.265], [0.948, 1.643, 6.021], [5.836, 10.008, 11.917], [6.193, 1.162, 9.867], [7.331, 5.355, 7.136], [9.918, 7.885, 15.866], [8.602, 1.874, 5.547], [3.88, 3.677, 10.144], [1.222, 7.476, 7.81], [6.362, 3.542, 5.487], [3.753, 7.246, 6.911], [2.174, 0.802, 6.701], [4.54, 6.156, 11.647], [5.979, 4.816, 6.417], [10.334, 9.829, 8.296], [5.356, 10.391, 7.586], [4.13, 4.898, 9.013], [1.809, 9.721, 6.673], [2.136, 8.823, 12.242], [4.089, 3.45, 11.789], [3.577, 0.885, 5.88], [9.338, 0.859, 10.308], [3.006, 6.198, 12.069], [9.418, 8.602, 12.28], [8.545, 7.534, 8.266], [7.692, 5.672, 22.913], [9.36, 4.356, 20.661], [2.44, 6.791, 23.21], [2.441, 7.082, 20.9], [0.283, 2.127, 18.928], [9.442, 1.54, 23.211], [9.487, 9.615, 20.847], [7.69, 8.198, 22.721], [7.747, 7.088, 19.167], [4.19, 4.208, 24.31], [4.182, 2.951, 22.727], [5.94, 8.164, 24.673], [2.44, 1.542, 23.212], [1.267, 4.775, 19.639], [5.942, 6.79, 23.205], [4.189, 9.457, 24.308], [2.443, 5.357, 24.74], [4.126, 9.983, 19.007], [1.68, 9.754, 15.589], [0.687, 8.198, 22.724], [7.703, 8.465, 20.619], [2.528, 0.631, 19.286], [4.414, 3.14, 20.636], [5.943, 5.356, 24.734], [0.688, 2.948, 22.729], [5.954, 1.753, 20.971], [5.984, 0.459, 19.168], [5.941, 1.54, 23.21], [9.441, 2.912, 24.682], [2.438, 8.164, 24.68], [5.94, 0.104, 24.737], [2.441, 0.106, 24.738], [4.19, 0.425, 22.918], [7.69, 2.948, 22.726], [5.92, 7.154, 21.138], [9.43, 5.929, 19.301], [7.683, 3.181, 20.506], [0.544, 3.214, 20.587], [4.188, 8.506, 20.593], [7.751, 9.833, 19.02], [5.939, 9.602, 20.724], [0.69, 9.453, 24.309], [7.691, 9.452, 24.307], [9.441, 0.103, 24.738], [8.168, 5.202, 15.157], [2.447, 9.693, 20.869], [7.534, 4.547, 18.835], [9.408, 0.495, 19.365], [9.504, 7.109, 21.112], [7.691, 0.423, 22.92], [2.505, 6.18, 18.868], [0.572, 8.855, 16.965], [9.44, 8.161, 24.676], [0.727, 8.497, 20.648], [4.067, 4.624, 19.282], [7.692, 4.206, 24.306], [6.077, 0.467, 17.033], [9.439, 5.355, 24.736], [4.064, 2.295, 15.741], [0.691, 4.205, 24.313], [2.449, 2.102, 20.845], [5.939, 2.916, 24.678], [4.285, 7.22, 19.023], [0.691, 0.422, 22.919], [0.692, 5.67, 22.92], [2.439, 2.915, 24.683], [9.442, 6.789, 23.207], [4.182, 8.2, 22.724], [9.394, 1.803, 21.053], [4.19, 5.674, 22.919], [7.72, 1.814, 18.964], [7.841, 8.502, 12.749], [6.476, 3.691, 16.436], [8.205, 4.444, 16.933], [10.306, 7.392, 12.935], [1.527, 5.409, 15.039], [4.998, 2.092, 12.03], [7.17, 3.632, 14.229], [5.944, 5.881, 19.479], [2.076, 1.215, 17.401], [0.785, 9.924, 18.998], [9.945, 6.164, 14.709], [4.56, 3.548, 17.285], [9.694, 5.421, 17.442], [5.348, 1.008, 15.35], [7.918, 1.275, 16.573], [3.298, 5.213, 16.986], [2.947, 8.819, 14.052], [3.972, 0.034, 14.639], [1.52, 7.207, 11.731], [9.751, 0.3, 17.149], [1.55, 3.746, 13.999], [2.6, 1.015, 15.587], [1.27, 2.332, 15.223], [10.241, 2.109, 12.456], [1.985, 7.247, 17.035], [0.34, 1.989, 16.934], [4.42, 2.029, 18.905], [0.529, 7.338, 18.985], [6.038, 4.291, 20.953], [3.62, 7.11, 14.962], [9.221, 2.859, 16.509]]}, "structure_after_r2SCAN": {"cell_angstrom": [10.5, 10.5, 30.0], "elements": "O O O O Si O O Si Si Si O O Si O O O O Si Si O O O O O Si Si O Si O O O O O Si Si Si O Si Si Si Si O O O O O O Si O O O O O O O O O O Si Si Si O O Si O O Si O O O Si O O O Hf O O Hf O O O Hf O O Hf O Hf Hf O O O O Hf Hf Hf O O O Hf Hf O O O O O O O Hf Hf Hf Hf O O Hf Hf O O O O Hf O O Hf Hf O Hf O Hf O O O Hf O O O O O O Hf O O O O O O Ga O O O In In O O In In O Ga In O In O Ga O Ga Ga O O O Ga O O O O O", "tags": "010010111110011101101110100110101000000001110010011010100001000001101110212112121222212221121112211222222211111112221111121121121212121222221211111111111111111111111111111111", "positions_angstrom": [[6.782, 2.084, 7.5], [9.493, 8.511, 10.59], [2.41, 1.189, 8.297], [6.141, 0.869, 5.26], [2.876, 6.562, 15.396], [6.708, 7.78, 6.528], [7.095, 1.88, 14.081], [10.402, 0.898, 11.497], [10.228, 5.375, 9.783], [6.569, 8.524, 11.792], [2.832, 3.344, 12.548], [4.824, 8.987, 5.381], [7.979, 6.825, 6.946], [5.162, 4.698, 12.282], [4.784, 6.058, 9.991], [0.887, 6.334, 10.299], [10.348, 5.186, 8.182], [2.432, 0.364, 9.727], [8.426, 7.537, 9.841], [9.706, 1.882, 7.902], [1.346, 0.931, 10.779], [6.973, 8.109, 10.284], [8.771, 6.015, 10.246], [5.014, 4.557, 7.697], [5.253, 0.771, 11.09], [10.426, 5.354, 6.566], [1.465, 5.712, 6.114], [9.662, 3.682, 12.023], [2.165, 9.33, 9.294], [2.702, 5.34, 8.392], [10.238, 3.934, 10.524], [10.083, 3.88, 6.01], [8.089, 3.855, 12.109], [9.359, 0.531, 8.737], [7.016, 2.098, 5.887], [4.957, 0.007, 5.988], [5.346, 5.989, 5.438], [6.513, 0.741, 8.357], [1.21, 9.049, 8.02], [5.143, 7.518, 6.048], [9.977, 2.309, 6.356], [5.507, 7.381, 12.243], [10.103, 10.152, 12.502], [10.477, 4.633, 13.097], [9.336, 6.486, 6.071], [7.905, 10.429, 8.375], [3.83, 0.412, 10.487], [2.366, 6.455, 7.265], [0.948, 1.643, 6.021], [5.846, 9.983, 11.898], [6.198, 1.156, 9.864], [7.331, 5.355, 7.136], [10.016, 8.274, 15.568], [8.602, 1.874, 5.547], [3.979, 3.654, 10.095], [1.222, 7.476, 7.81], [6.362, 3.542, 5.487], [3.753, 7.246, 6.911], [2.174, 0.802, 6.701], [4.606, 6.174, 11.624], [5.979, 4.816, 6.417], [10.334, 9.829, 8.296], [5.356, 10.391, 7.586], [4.13, 4.898, 9.013], [1.809, 9.721, 6.673], [2.276, 8.86, 11.925], [4.181, 3.436, 11.71], [3.577, 0.885, 5.88], [9.32, 0.887, 10.301], [3.074, 6.177, 12.044], [9.508, 8.681, 12.211], [8.545, 7.534, 8.266], [7.968, 6.095, 22.32], [9.603, 4.742, 20.028], [2.716, 7.214, 22.616], [2.698, 7.465, 20.317], [0.542, 2.507, 18.355], [9.718, 1.963, 22.618], [9.733, 10.004, 20.292], [7.966, 8.621, 22.128], [8.036, 7.422, 18.571], [4.466, 4.631, 23.716], [4.458, 3.374, 22.133], [6.216, 8.587, 24.079], [2.716, 1.966, 22.618], [1.437, 5.182, 19.018], [6.218, 7.213, 22.611], [4.465, 9.88, 23.714], [2.719, 5.78, 24.146], [4.404, 10.343, 18.435], [1.835, 10.072, 14.994], [0.963, 8.621, 22.13], [7.979, 8.818, 20.011], [2.813, 0.988, 18.746], [4.672, 3.525, 20.07], [6.219, 5.779, 24.14], [0.964, 3.372, 22.135], [6.206, 2.148, 20.407], [6.278, 0.83, 18.57], [6.217, 1.963, 22.616], [9.717, 3.336, 24.088], [2.714, 8.588, 24.086], [6.216, 0.527, 24.143], [2.717, 0.529, 24.144], [4.466, 0.848, 22.324], [7.966, 3.371, 22.132], [6.2, 7.533, 20.537], [9.731, 6.289, 18.654], [7.932, 3.566, 19.93], [0.797, 3.604, 20.001], [4.475, 8.895, 19.994], [8.033, 10.17, 18.424], [6.228, 9.978, 20.128], [0.966, 9.876, 23.715], [7.967, 9.876, 23.713], [9.717, 0.526, 24.144], [8.161, 5.541, 14.717], [2.722, 10.063, 20.302], [7.747, 4.882, 18.222], [9.64, 0.875, 18.81], [9.78, 7.48, 20.505], [7.967, 0.846, 22.326], [2.756, 6.553, 18.324], [0.805, 9.251, 16.467], [9.716, 8.584, 24.082], [0.974, 8.882, 20.066], [4.239, 5.011, 18.791], [7.968, 4.629, 23.713], [6.369, 0.8, 16.482], [9.716, 5.778, 24.142], [4.223, 2.594, 15.176], [0.967, 4.628, 23.719], [2.701, 2.501, 20.282], [6.215, 3.339, 24.084], [4.554, 7.589, 18.435], [0.967, 0.845, 22.325], [0.969, 6.093, 22.326], [2.715, 3.338, 24.09], [9.718, 7.212, 22.613], [4.458, 8.623, 22.13], [9.687, 2.206, 20.482], [4.466, 6.097, 22.325], [7.972, 2.164, 18.462], [7.934, 8.543, 12.698], [6.514, 4.009, 15.893], [8.284, 4.667, 16.391], [10.448, 7.502, 12.818], [1.696, 5.754, 14.6], [5.081, 2.102, 12.011], [6.971, 4.078, 13.75], [6.194, 6.252, 18.861], [2.325, 1.446, 16.88], [1.025, 10.299, 18.476], [10.033, 6.396, 14.622], [4.658, 3.826, 16.745], [9.902, 5.687, 16.78], [5.535, 1.318, 14.846], [8.236, 1.413, 15.755], [3.455, 5.507, 16.504], [3.217, 9.066, 13.642], [4.182, 0.279, 14.215], [1.591, 7.226, 11.653], [10.011, 0.626, 16.601], [1.628, 4.079, 13.66], [2.779, 1.302, 15.057], [1.437, 2.651, 14.847], [10.193, 2.188, 12.428], [2.232, 7.613, 16.497], [0.529, 2.346, 16.44], [4.658, 2.383, 18.351], [0.764, 7.727, 18.394], [6.294, 4.688, 20.352], [3.925, 7.357, 14.525], [9.344, 3.126, 16.039]]}, "run_times": ["melt and quench of 2 cells with the learned potential PET-MAD, 64 runs (174 atoms): 2,272 to 5,808 s each on 4 vCPUs (AMD EPYC, Intel Xeon).", "r²SCAN relaxation, 127 runs (174 atoms): 98 to 1,355 s each on 16 vCPUs (AMD EPYC, Intel Xeon).", "HSE06 single point, 4 runs (174 atoms): 565 to 763 s each on 16 vCPUs (AMD EPYC)."]}